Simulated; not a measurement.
{"formula": "Nb2Fe3Ga", "space_group": "P6_3/mmc", "property": "magnetocrystalline anisotropy and orbital moments", "method": {"name": "r²SCAN with spin–orbit coupling, in the projected form, by second variation, summed by tetrahedra, without the spins' canting", "program": "dft", "known_error": "On 20 ferromagnetic metals in our tests, given their measured structures and orders, it had the measured easy direction for 16 and the anisotropy constant within a factor of two for 10, but another order can reverse its sign. r²SCAN has no unique form for spins that can tilt. On 60 random magnets with small cells, in the DFT code but with smearing, older PAW data and coarser k-meshes, the spin–orbit part in its multicollinear form, which we trust less, differed from the projected form's by a median of 21%, and had the other sign for 6."}, "notes": ["The anisotropy is for 0 K, and includes the dipolar energy. We haven't tested the orbital moments against measurements.", "The remaining notes are on the crystal's structure and ground state.", "r²SCAN puts the magnetic metals Cr, Fe and Co too low in energy beside many of their compounds, so one that has been made can seem unstable, most of all where that element is among its competing phases.", "r²SCAN can give a metal moments that are too large, or that the real one lacks, and can choose the wrong order."], "values": {"anisotropy_constant_MJ_per_m3": 0.97, "anisotropy_energy_meV_per_magnetic_atom": 0.17, "easy_axis": "c", "direction_is_clear_of_the_k_point_error": true, "orbital_moments_μB": {"spins along c": {"Nb": -0.002, "Fe": 0.049}, "spins along a": {"Nb": -0.008, "Fe": 0.052}}}, "structure": {"cell": {"a": 4.866, "c": 8.13}, "sites": [["Nb", "4f", "1/3", "2/3", 0.0634], ["Fe", "6h", 0.8286, 0.6572, 0.25], ["Ga", "2a", 0, 0, 0]], "relaxed_in": "r²SCAN", "starting_structure": "a calculated one, made by putting other elements into a structure from the Materials Project or the Crystallography Open Database and relaxing it with the learned potential PET-OMat"}, "ground_state": {"method": "r²SCAN", "program": "dft", "energy_above_hull_meV_per_atom": 7, "magnetic_order": "antiferromagnetic"}, "notes_on_the_results": {"notes": ["In the calculated order, spins are parallel out to 4.22 Å, and opposed in all of the Fe–Fe pairs at 4.31 Å and in none at 4.87 Å. The real crystal's pattern can be another.", "Spin–orbit coupling is added to the collinear state by second variation. In r²SCAN the spin moments within atomic spheres are Nb ±0.27, Fe ±2.41 μB.", "The easy axis is c. Spins at right angles to it, along a, cost 0.168 meV per magnetic atom more, so K = 0.97 MJ/m³, to within about 0.12 from the k-points and how they are summed.", "In meV per magnetic atom, the energy along a less that along c is made of +0.229 from spin–orbit coupling in second variation with smearing, +0.040 from removing the smearing and −0.101 from the dipolar fields between the atoms (without a sample's shape). Half the change in each element's spin–orbit energy is Nb +0.052, Fe +0.160, Ga +0.007. That splits what two elements cause together equally between them, and would add up to the first part if second order were exact.", "Orbital moments are means over a site's atoms, projected on orthogonalised (Löwdin) atomic orbitals, in second variation, and positive where parallel to the atom's spin.", "The dipolar part is summed over the spin density of the run without spin–orbit coupling. It leaves out each atom's field on itself, taking an atom to be all the points that lie nearest to it. With touching spheres as the atoms, it would be −0.100 meV per magnetic atom, in place of −0.101.", "In its projected form, r²SCAN sees the spin density only along the direction that is being tested, so a tilt of the spins away from that direction has no exchange field. Symmetry lets the spins cant when they lie along some of these directions. The projected form leaves out the energy of that canting, which can exceed the whole anisotropy, and reverse its sign.", "The finest k-mesh has 8,640 points. The directions' energies are summed on it by tetrahedra, which have no smearing but converge more slowly with the k-mesh. The density, the spin and orbital moments and the elements' shares have a Gaussian smearing of 0.1 eV. The PAW data and the cutoff, of 561 eV, are the defaults of the DFT code."]}, "run_times": {"this_property": ["r²SCAN single point (12 atoms, 320 k-points, spin-polarised): 61 s on 4 vCPUs (Intel Xeon).", "NumPy and SciPy, dipolar sum over the spin density: 12 s on 4 vCPUs (Intel Xeon).", "r²SCAN single point with force-theorem magnetic anisotropy, continued from the converged state, 2 runs (12 atoms, 320 k-points, spin-polarised): 15 min (2,560-point k-mesh for the non-self-consistent bands) and 32 min (8,640-point k-mesh for the non-self-consistent bands) on 4 vCPUs (Intel Xeon).", "Together these used 3.2 vCPU-hours."]}}